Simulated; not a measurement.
{"formula": "InTe", "space_group": "R-3m", "property": "point defect", "of": {"defect": "Sb on Te's site"}, "method": {"name": "DD-RSH-CAM supercell at one k-point, with the atoms held where r²SCAN+rVV10 left them after a search in PBEsol, and corrected for its size", "program": "VASP 6.6.1, with our DFT code for the band gap and the permittivities, and pydefect 0.10.1 for the correction", "known_error": "Four deep acceptors' levels were 0.4 to 1.2 eV deeper than measured."}, "notes": ["Charges from +1 to −1 were calculated, in a supercell of 48 atoms whose images lie 12.7 Å apart. There, at one mean-value k-point, away from Γ, VASP relaxed eight defect structures with PBEsol, and then, with r²SCAN+rVV10, the best at each charge that the defect held. A relaxation stops, often at its first step in the second functional, once it is predicted to gain under 4 meV more in the first or 8 meV in the second, and that gain is counted. One that runs out of steps may have up to 50 meV left. The size correction (after Kumagai and Oba) uses a static permittivity of 8.7 to 11.7 by axis.", "Only the nearest neighbours are listed, so longer bonds may be left out.", "A shallow level's depth isn't the hybrid's own, since the model takes its mass and permittivity from the study in r²SCAN.", "The remaining notes are on the crystal's structure and ground state.", "Without spin–orbit coupling, a narrow gap in r²SCAN+rVV10 of a compound of Sb, Te, Hg or Tl can be too wide as well as too narrow."], "caution": "Some of these results are doubtful; see the notes after them.", "values": {"host_band_gap_eV": 1.17, "stable_charges": [0, -1], "transition_levels": [{"charges": "0/-1", "above_valence_band_eV": 0.03, "below_conduction_band_eV": 1.15, "kind": "shallow acceptor"}]}, "structure": {"cell": {"a": 4.317, "c": 26.71}, "sites": [["In", "6c", 0, 0, 0.052], ["Te", "6c", 0, 0, 0.2298]], "relaxed_in": "r²SCAN+rVV10", "starting_structure": "a calculated one from the Alexandria database"}, "ground_state": {"method": "r²SCAN+rVV10", "program": "our DFT code", "energy_above_hull_meV_per_atom": 0, "magnetic_order": "none"}, "notes_on_the_results": {"notes": ["VASP then ran DD-RSH-CAM on two of the defect's structures and on the perfect cell, with the atoms held. Those are the states that were stable in r²SCAN or might become so, and the hybrid hasn't tested any other charge. The valence-band top is the perfect cell's highest level, moved by r²SCAN's step from its k-point to the true top, and the gap of 1.2 eV is DD-RSH-CAM's by our DFT code. These values leave out spin–orbit coupling, which narrows the ground state's gap by 0.10 eV. DD-RSH-CAM's share of exact exchange falls from 100% at short range to 12% at long range, which is the inverse of the crystal's electronic permittivity, and is half way between at 0.4 Å.", "As the Fermi level rises through the gap, the defect's charge goes from 0 to −1. (0/−1) is shallow: no deeper state of its hole was found, and a hydrogen-like model with a calculated band mass of 0.23 free-electron masses binds it by roughly 0.028 eV. No positive state was found to be stable in the gap.", "Counting from the valence-band top, the study from r²SCAN+rVV10's energies, in HSE06's gap of 1.0 eV, has (0/−1) shallow, about 0.028 eV from the valence-band top by a hydrogen-like model.", "At a charge of −1, it has 3 In at 2.80 Å, where Te had 3 In at 2.85 Å, and lies 0.3 Å off the site.", "In DD-RSH-CAM some of the charge is in a band at a charge of 0, so that state is left out.", "These further numbers aren't settled. A state at a charge of 0 isn't counted, since some of the charge is in a band. If it is counted, then by DD-RSH-CAM's own states, at 0 and −1, (0/−1) lies 0.29 eV above the valence-band top. The energy of so spread a hole depends on the cell. At its one k-point, the perfect crystal's highest filled level lies 0.18 eV below the valence-band top, and the hole gains up to 0.18 eV by exchange with itself."]}, "run_times": {"this_property": ["Our DFT code, r²SCAN DFPT permittivity and Born charges with their ground state (4 atoms, 338 k-points, further k-points of its own for the field's response): 43 s on 16 vCPUs (AMD EPYC).", "Our DFT code, RPA@r²SCAN dielectric matrix at one q-point with its ground state (4 atoms, 4 k-points, 1,290 empty bands, 150 eV screening cutoff): 7 s on 16 vCPUs (AMD EPYC).", "Our DFT code, DD-RSH-CAM single point (4 atoms, 100 k-points): 6.2 min on 16 vCPUs (Intel Xeon).", "Our DFT code, DD-RSH-CAM's screened stand-in single point with band energies (4 atoms, 100 k-points, bands at 2 k-points): 7.8 min on 16 vCPUs (Intel Xeon).", "Our DFT code, r²SCAN single point, 2 runs (4 atoms): 5 s (81 k-points) and 7 s (338 k-points) on 4 vCPUs (AMD EPYC).", "Our DFT code, r²SCAN single point with band energies, 2 runs (4 atoms, 196 k-points): 7 s (bands at 9 k-points) and 9 s (bands at 88 k-points) on 4 vCPUs (AMD EPYC).", "Our DFT code, HSE06 single point with band energies (4 atoms, 100 k-points, bands at 2 k-points): 6.8 min on 16 vCPUs (AMD EPYC).", "Our DFT code, r²SCAN single point with band energies (4 atoms, 196 k-points, bands at 4 k-points): 7 s on 4 vCPUs (AMD EPYC).", "Our DFT code, r²SCAN DFPT Γ-point phonons, permittivity and Born charges with their ground state (4 atoms, 338 k-points, further k-points of its own for the field's response): 43 s on 16 vCPUs (AMD EPYC).", "pydefect, finite-size charge corrections, 8 runs: 2 to 3 s each on 4 vCPUs (AMD EPYC), summing to 18 s.", "Its runs, timed or not, include those on the perfect crystal, and the semilocal search for the defect's structures."]}}